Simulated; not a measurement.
{"formula": "MnAl2Te4", "space_group": "P-42m", "property": "relaxed structure and formation energy", "method": {"name": "r²SCAN+rVV10", "program": "dft"}, "notes": ["A learned potential took the relaxation's first steps, and DFT finished it. No distortion of lower symmetry was looked for, except any that an order of spins or orbitals brings, so the crystal may be unstable against one.", "The values with spin–orbit coupling rest on a further run, with no atom moved and the spins started along c. All the others leave it out.", "The hull is built from a list of measured and predicted phases of these elements, in the same method. Most of those were relaxed by a learned potential and then loosely by DFT, which in a few left the potential's cell as it was.", "In our tests the cohesive energies of 22 transition metals missed by 0.4 eV per atom on average, and a compound carries its elements' errors in proportion.", "The formation energy is relative to antiferromagnetic δ-Mn (lower in r²SCAN+rVV10 than its usual form), fcc Al and trigonal Te.", "Its gap is called direct or indirect in the zone of the magnetic cell, which is twice as large as the crystal's primitive cell and folds its bands.", "Without a U, the gap in r²SCAN+rVV10 of a compound with moments on an open d shell can be several times too narrow.", "r²SCAN+rVV10 can choose the wrong magnetic order, or give one to a crystal that really has none."], "caution": "Some of these results are doubtful; see the notes after them.", "values": {"formation_energy_eV_per_atom": -0.539, "energy_above_hull_meV_per_atom": 10, "cohesive_energy_eV_per_atom": 3.53, "band_gap_eV": 1.28, "gap_is_direct": false, "least_direct_gap_eV": 1.34, "density_g_per_cm3": 4.7, "volume_Å3_per_atom": 31.29, "magnetic_order": "antiferromagnetic", "kind_of_order_is_decided_in_this_method": true, "net_moment_μB_per_formula_unit": 0.0, "formation_energy_with_spin_orbit_eV_per_atom": -0.529, "band_gap_with_spin_orbit_eV": 1.2, "dimensions_of_bonding": 3, "is_polar": false, "nearest_neighbours_Å": {"Al–Te": 2.64, "Mn–Te": 2.72}, "neighbours": {"Mn": "4 Te at 2.72 Å [MnTe₄ tetrahedron]", "Al": "4 Te at 2.64 Å [AlTe₄ tetrahedron, angles 106 to 117°]", "Te": "2 Al at 2.64 Å and 1 Mn at 2.72 Å"}, "lowest_mixture_of_other_formulas": [{"formula": "Al2Te3", "space_group": "P2_1/c", "share_of_atoms": 0.714, "formation_energy_eV_per_atom": -0.526, "structure_is_from": "the Materials Project"}, {"formula": "MnTe", "space_group": "P4/nmm", "share_of_atoms": 0.286, "formation_energy_eV_per_atom": -0.568, "structure_is_from": "our own calculations"}], "energy_above_that_mixture_meV_per_atom": -1}, "structure": {"cell": {"a": 5.929, "c": 6.23}, "sites": [["Mn", "1a", 0, 0, 0], ["Al", "2f", 0.5, 0, 0.5], ["Te", "4n", 0.2685, 0.2685, 0.2437]], "relaxed_in": "r²SCAN+rVV10", "before_relaxation": {"source": "a calculated one from the Alexandria database", "space_group": "P-42m", "cell": {"a": 5.982, "c": 6.298}, "sites": [["Mn", "1a", 0, 0, 0], ["Al", "2f", 0.5, 0, 0.5], ["Te", "4n", 0.2669, 0.2669, 0.2429]]}}, "notes_on_the_results": {"notes": ["Through its 4 Te, Mn shares corners with 8 Al. Through its 4 Te, Al shares corners with 4 Mn and 4 Al (Al–Te–Al 105°).", "The crystal lies 10 meV per atom above another structure of this formula, one built by analogy with a form of MnIn₂Te₄, in space group I-4. That structure has a formation energy of −0.549 eV per atom and 31.5 Å³ per atom, and is listed with 7 atoms in its primitive cell. On its own mesh of k-points, that structure's gap is 1.4 eV in r²SCAN+rVV10 (a full calculation may find another magnetic order, and a gap that differs by about 1 eV).", "The MnTe in the mixture lies 12 meV per atom below its usual form, which is in space group P6_3/mmc (COD 1537607).", "Another structure of this formula, one from the Materials Project in space group I-42m, is level with the crystal, and has nearly the same volume."], "on_the_method": {"known_error": "On compounds with a large volume per atom in our tests, it missed measured formation enthalpies by 0.06 eV per atom and volumes by 1.7% on average. Its competing phases and elements may have used any of our builds. Put on one zero, their energies agreed within 0.13 meV per atom in nine of ten, but about one magnetic run in fifty ended in another state."}}, "run_times": {"relaxation_and_ground_state": ["The learned potential PET-OMat, first guess at the structure, which DFT may not use (7 atoms): 8 s on 4 vCPUs (AMD EPYC).", "r²SCAN+rVV10 single point, 10 runs (spin-polarised): from 11 s (7 atoms, 48 k-points) to 21 s (7 atoms, 192 k-points) on 4 vCPUs (AMD EPYC), summing to 2.6 min.", "r²SCAN+rVV10 single point, 4 runs (14 atoms, spin-polarised): from 8 s (75 k-points, light settings) to 12 s (96 k-points) on 16 vCPUs (AMD EPYC), summing to 37 s.", "r²SCAN+rVV10 relaxation (7 atoms, 5×5×5 k-mesh, spin-polarised, 4 steps): 11 s on 16 vCPUs (AMD EPYC).", "r²SCAN+rVV10 single point with band energies, 3 runs (14 atoms, spin-polarised): from 9 s (16 k-points, bands at 11 k-points) to 34 s (96 k-points, bands at 58 k-points) on 16 vCPUs (AMD EPYC), summing to 65 s.", "r²SCAN+rVV10+SOC single point with band energies (14 atoms, 16 k-points, bands at 11 k-points): 21 s on 16 vCPUs (AMD EPYC).", "Together these used 47 vCPU-minutes."]}}